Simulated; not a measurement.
{"formula": "Cu3SnO4", "space_group": "Cm", "property": "surface energy and work function", "of": {"face": "(1 0 0)", "terminations": ["3 O, with CuO at 0.25 Å beneath it as cut", "Sn, with 2 Cu at 0.32 Å beneath it as cut"]}, "method": {"name": "r²SCAN on a slab", "program": "dft", "known_error": "In our r²SCAN tests on four faces of Fe and Ni, work functions were 0.25 to 1.0 eV too low, and Fe's mean surface energy matched measurement; other magnets' are untested."}, "notes": ["The slab was started in the crystal's magnetic order, and no other was tried at the face.", "The surface stress is rough: in our test on one face of a metal, it went from 0.8 to 1.9 N/m with the mesh and the thickness.", "The cut breaks 5.4 Cu–O (2.27 Å), 5.4 Cu–Sn (2.96 Å) and 2.7 Sn–O (2.02 Å) bonds per nm², for the two new faces together.", "The slab's two sides differ, so its energy and stress are their means, and any pair of numbers is in the order of the terminations.", "The slab is bare and stoichiometric. A learned potential (PET-OMat) chose its cut and starting positions, from which r²SCAN relaxed it, with its middle held. A reconstruction may have been missed, and no other thickness was tried.", "The values leave out spin–orbit coupling.", "The remaining notes are on the crystal's structure and ground state.", "r²SCAN binds monovalent Cu in oxides too weakly against divalent Cu and the metal, by about 0.1 eV for each Cu atom in our test against measurement. So it makes Cu₂O unstable against CuO and Cu, though the real one is stable.", "Without a U, r²SCAN can turn an insulating oxide or halide with moments into a metal.", "r²SCAN can give a metal moments that are too large, or that the real one lacks, and can choose the wrong order."], "caution": "Some of these results are doubtful; see the notes after them.", "structure": {"cell": {"a": 6.558, "b": 6.543, "c": 5.63, "beta": 123.13}, "sites": [["Cu", "2a", 0, 0, 0], ["Cu", "4b", 0.0386, 0.2155, 0.6288], ["Sn", "2a", 0.5965, 0, 0.1827], ["O", "2a", 0.5002, 0, 0.4565], ["O", "2a", 0.9584, 0, 0.3448], ["O", "4b", 0.4524, 0.2247, 0.9046]], "relaxed_in": "r²SCAN", "starting_structure": "a guess, made by putting other elements into a known structure and scaling its cell", "slab": {"atoms": 32, "thickness_A": 11.0, "surface_cell": {"a": 5.63, "b": 6.54, "gamma": 90.0}}}, "values": {"mean_surface_energy_J_per_m2": 0.38, "work_function_eV": [5.44, 4.72], "mean_tensile_surface_stress_averaged_over_directions_N_per_m": 2.1, "outer_atoms_move_out_from_slab_middle_A": [{"O": -0.09}, {"Sn": 0.4}]}, "ground_state": {"method": "r²SCAN", "program": "dft", "energy_above_hull_meV_per_atom": 270, "magnetic_order": "ferromagnetic", "kind_of_order_is_decided_in_this_method": false}, "notes_on_the_results": {"notes": ["The atoms of so soft a crystal can stay where the learned potential left them, with forces under the limit, so the outer atoms' moves are unsure.", "The remaining notes are on the crystal's structure and ground state.", "The crystal's relaxation began in space group I-42m with 8 atoms in the primitive cell, and didn't keep that symmetry.", "The magnetic order is undecided, since the lowest states are too close to rank with confidence."]}, "run_times": {"this_property": ["The learned potential PET-OMat, first guess at the structure, which DFT may not use (16 atoms): 13 s on 4 vCPUs (AMD EPYC).", "The learned potential PET-OMat, screening and relaxations of candidate slabs, 3 runs (at most 96 atoms): from 2.8 min (1 face) to 5.3 min (12 faces) on 16 vCPUs (Intel Xeon), summing to 11 min.", "r²SCAN relaxation in a fixed cell, 3 runs (spin-polarised, cell with vacuum): from 1.7 min (32 atoms, 42 k-points, 6 steps) to 11 min (96 atoms, 16 k-points, 7 steps) on 16 vCPUs (AMD EPYC), summing to 16 min.", "r²SCAN single point, 6 runs (spin-polarised): from 86 s (16 atoms, 1,134 k-points) to 9.8 min (96 atoms, 30 k-points, cell with vacuum) on 16 vCPUs (AMD EPYC), summing to 24 min.", "Together these used 14 vCPU-hours.", "These runs were for 3 cuts of its faces together."]}}